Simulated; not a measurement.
{"film": "amorphous In₂O₃", "defect": "one F in place of an O", "series": "F atoms in place of O in amorphous In₂O₃, from site to site", "method": "Plane-wave PAW DFT in our DFT code, at the one k-point (¼, ¼, ¼) and at the film's own fixed lattice. r²SCAN found the structures, with the middle of a smooth cutoff at 330 eV in the searches and then at 540 eV. HSE06, DD-PBE0 and HISS are single points at those structures, at 510 eV. DD-PBE0 has 1/ε∞ = 0.243 of exact exchange, by the film's calculated ε∞, and HISS is a double range-separated hybrid. An even number of electrons was relaxed without spin, and then tested for a lower magnetic state in r²SCAN, but not in the hybrids. \"HSE06, relaxed\" is no single point, but has each structure converged again in HSE06. At each charge DFT relaxed starting structures about the site. Where a first round of those gave a form of the wanted sort, with an even number of electrons, a learned potential proposed more. The lowest form of that sort was taken, which needn't be the lowest in the cell. Where hops were searched, it then settled, step by step, into any lower minimum that it reaches with its charge kept, either over less than 0.2 eV or, if that minimum is no hop away, by a way no higher than its lowest hop. The film wasn't annealed about it. At +1 it's the ion F⁻ at the chosen O's site, or within 2.5 Å of it. At −1, r²SCAN searched for a form that traps two further electrons on metals, of which one lies within 4.2 Å of that site or of the ion. Where there is none, or the level (+1/−1) lies over the conduction edge, it's a shallow donor as far as this search shows, and any such trap is at most metastable. Its starts had the ion at or beside its site, so that form and level are for an ion that has had no time to diffuse away. Parting into a neutral vacancy and a distant ion is often lower, and is estimated apart, where both were calculated. That adds the vacancy's formation energy to that of the added ion that is its cell's lowest in r²SCAN, with no interaction or barrier. Charge 0 wasn't searched, since all three traps of one electron that we tested gave it to the band in a larger cell. A formation energy has the Fermi level at the same method's conduction edge, counts F from ½F₂ and O from ½O₂ at rest, and has Kumagai and Oba's correction for a charge's images. A level (q/q′) is the Fermi level at which those charges' lowest forms tie. Unless they say otherwise, levels are counted from the same method's conduction edge in the perfect cell, with its atoms at rest, so a positive one is in the band. The valence edge is that cell's highest filled level, and a level under it means that the holes would rather be in the band. Two charges' forms may lie at different places, and what is calculated from both then includes the energy of that move. The edges are from a 2×2×2 mesh through Γ. Electrons that spread over more than a quarter of the atoms are the band's, and give no value. Atoms' charges and spins, lengths and harmonic wavenumbers are r²SCAN's, the last with all but the defect's own atoms held. A free energy adds the ideal gases, those atoms' modes and an O₂'s spin states, less the chosen O's three modes for each O of the film that those atoms include or replace, and no other change in the film's vibrations or edges. To see whether the glass itself had relaxed, each of r²SCAN's forms was undone and relaxed, which can miss a gain. A form one hop away wasn't, and may include one. It's the end of a hop that was recorded, and others may end lower. In, Ga and Zn count as bonded to O, F or N within 2.65, 2.35 and 2.5 Å, and to Cl within 0.35 more. Two anions are bonded within 2.1 Å, or 2.3 with Cl. A metal's count of O leaves out an added O₂. Its bond to O is broken or made if it passes that length by 0.15 Å on both sides. Coordinates are in Å from the middle of the defect's anions, or from the O that has most of a lone hole, as are a form's distances to the chosen site and to other forms. The film's change leaves out any atom that is added or taken out, with its bonds.", "film's_making": "The film is modelled by 7 cubic, periodic and stoichiometric cells of 180 atoms, with no surface and no hydrogen of their own. A learned potential cooled each from a melt, at 30 K/ps from 1,900 to 700 K, at no pressure. Most compositions were cooled more slowly, but those like this one then tend to crystallise. 5 more of this film's cells were dropped for beginning to crystallise. r²SCAN relaxed the cells to zero pressure, though a cube keeps a shear stress of about 1 GPa, and aged them: it put a vacancy (neutral, and +2) or a proton at each O, or a hydride beside each metal atom, relaxed, undid that and relaxed again, and kept any form that was over 0.04 eV lower with no O–O or metal–metal bond. A wider search can still find lower ones. A sputtered or ALD film isn't made so, and its structure may differ.", "known_errors": "At 30 sites of ten such defects in three compositions, r²SCAN's search was repeated with up to twice the starts and other random shakes. Of their 55 forms, 51 kept their energy within 0.05 eV. The other four differed by 0.3 to 0.5 eV (20 to 35% of r²SCAN's mean gap), two each way, so a search can miss a lower form. The two that fell were among the five traps beside F or Cl, so the level (+1/−1) may well be too high, there by 0.15 eV. In cells four times as large, relaxed again in r²SCAN at the lower cutoff and with no new search, 55 formation energies moved by 0.13 eV, and 39 levels by 0.12 (root mean squares; both about 9% of that gap). Those of charged added O, of two holes and of two trapped electrons moved by up to 0.5. At the same structures, 16 r²SCAN levels differed in VASP by 0.04 eV, and 47 formation energies by 0.08 (root mean squares; 3 and 6% of that gap). From each method's conduction edge, 27 two-electron levels of added O, and of N, F or Cl in an O's place, lay on average 0.60 eV higher in r²SCAN than in the RPA with G₀W₀'s edge, and 0.42 higher in HSE06 (20 and 14% of G₀W₀'s gap). DD-PBE0's and HISS's differed from the RPA's by 2 and 4% of it (root mean squares).", "lab_check": "No energy or level of this defect in an amorphous film was compared with a measurement, so those and their trends with composition are unchecked. In crystals, the enthalpies of making ZnF₂ and GaF₃ from their metals' oxides and F₂, with O₂ given off, were compared with measured ones, at 298 K and with r²SCAN's harmonic modes. HSE06's were 2.5% off (0.05 eV for each F; a root mean square), within our bar of 0.2 eV, r²SCAN's and DD-PBE0's 3%, and HISS's 6%. In crystalline In₂O₃ and ZnO, r²SCAN's search found no form that traps further electrons. That agrees with measured films of In₂O₃ and (Mg,Zn)O, in which F is a shallow donor, though most of their F gives no carrier. HSE06's gap of amorphous InGaZnO₄ is 21% under measured ones, and DD-PBE0's and HISS's are 8 to 9% over.", "cell": {"atoms": "In72 O108", "side_Å": 13.43, "film's_density_g/cm³": 6.77}, "site": "cell 5, site 153 (In4), an O that was chosen at random, apart from its cell's others", "that_O_in_the_perfect_film": {"its_metals_(and_how_many_O_each_has)": "In at 2.17 Å (6 O), In at 2.18 Å (6 O), In at 2.29 Å (6 O), In at 2.37 Å (6 O)", "Bader_charge_e": -1.29, "electron's_potential_energy_over_the_mean_at_O_eV": 0.49, "atoms_within_3.5_Å_of_it_xyz": "O 0.00 0.00 0.00; In 1.31 1.57 0.73; In -2.15 -0.21 -0.31; In 0.14 -1.26 -1.91; In -0.21 -1.00 2.14; O -1.24 -2.26 -0.48; O -1.97 0.13 1.92; O 1.99 -0.04 -2.01; O 1.09 0.53 2.69; O 1.54 -2.10 1.49; O 1.03 2.76 -0.97; In 2.81 -1.34 -0.12; O -1.69 -0.33 -2.64; O -0.24 2.94 1.39; O 1.56 -2.75 -1.19; O 3.25 0.51 0.77"}, "cell's_gap_eV": {"r²SCAN": 1.09, "HSE06": 1.99, "DD-PBE0": 2.61, "HISS": 2.88, "HSE06, relaxed": 2.06}, "calculated_static_permittivity_in_the_correction": 15.9, "charges": [{"charge": "+1", "starting_structures": "26", "it_is": "a fluoride ion", "its_anions": [{"atom": "F", "its_metals_(and_how_many_O_each_has)": "In at 2.23 Å (5 O), In at 2.26 Å (5 O), In at 2.56 Å (6 O)", "Bader_charge_e": -0.82}], "from_the_chosen_site_Å": 0.29, "film's_change": {"furthest_move": "In by 0.24 Å"}, "atoms_within_3.5_Å_xyz": "F 0.00 0.00 0.00; In 1.45 1.43 0.92; In -2.18 -0.54 -0.23; In 0.16 -1.65 -1.96; O -1.12 -2.39 -0.35; O -1.87 -0.28 1.95; O 1.97 -0.35 -1.86; In -0.16 -1.36 2.40; O 1.12 2.53 -0.81; O 1.12 0.26 2.76; O -1.63 -0.56 -2.55; O -0.16 2.73 1.54; O 1.56 -2.35 1.57; In 2.84 -1.58 -0.01; O 3.28 0.27 0.90", "its_own_atoms'_wavenumbers_cm⁻¹": [351, 232, 144], "formation_energy_eV": {"r²SCAN": -2.33, "HSE06": -2.29, "DD-PBE0": -2.0, "HISS": -2.04, "HSE06, relaxed": -2.21}, "of_which_the_images'_correction_in_r²SCAN_eV": 0.09, "to_add_for_a_free_energy_eV": {"against": "1 bar of F₂ and 0.2 bar of O₂", "100 °C": -0.07, "250 °C": -0.1, "400 °C": -0.13}}, {"charge": "−1", "starting_structures": "57, of which 38 shared their charge with a band, or had no bond to hold it", "it_is": "a fluoride ion, with two electrons trapped near it", "its_anions": [{"atom": "F", "its_metals_(and_how_many_O_each_has)": "In at 2.21 Å (5 O), In at 2.22 Å (4 O)", "Bader_charge_e": -0.82}], "trapped_electrons": {"of_the_highest_filled_level": "In with 3 O has 17% (and gains 0.68 e), In with 4 O has 7% (and gains 0.23 e), In with 4 O has 7% (and gains 0.27 e)", "closest_of_those_metals": "In–In at 2.87 Å, against 3.38 in the perfect film"}, "from_the_chosen_site_Å": 0.49, "film's_change": {"furthest_move": "O by 2.28 Å", "move_over_0.5_Å": "4 O and 3 In", "bonds_broken": "6 In–O", "bonds_made": "6 In–O"}, "atoms_within_3.5_Å_xyz": "F 0.00 0.00 0.00; In -2.09 -0.70 -0.14; In 1.46 1.25 1.12; O -1.73 -0.55 2.01; O -1.04 -2.52 -0.33; In 0.20 -1.90 -1.98; O 1.98 -0.66 -1.80; In 1.82 1.44 -1.73; In -0.03 -1.59 2.51; O -1.51 -0.67 -2.58; O 1.24 0.06 2.83; O 0.04 2.81 1.42; O 1.65 -2.51 1.55; In 2.93 -1.76 -0.02; O -3.20 0.91 -0.90; O 3.36 0.14 0.90", "its_own_atoms'_wavenumbers_cm⁻¹": [350, 221, 121], "trapped_electrons'_Kohn–Sham_level_from_the_conduction_edge_eV": {"r²SCAN": -0.32, "HSE06": -0.86, "DD-PBE0": -1.46, "HISS": -1.41, "HSE06, relaxed": -0.95}, "formation_energy_eV": {"r²SCAN": 0.87, "HSE06": 0.74, "DD-PBE0": 0.47, "HISS": 0.57, "HSE06, relaxed": 0.74}, "of_which_the_images'_correction_in_r²SCAN_eV": 0.03, "to_add_for_a_free_energy_eV": {"against": "1 bar of F₂ and 0.2 bar of O₂"}}], "between_the_charges'_forms_in_r²SCAN_Å": {"+1 and −1": 0.2}, "levels_from_the_conduction_edge_eV": {"(+1/−1)": {"r²SCAN": 1.6, "HSE06": 1.52, "DD-PBE0": 1.24, "HISS": 1.3, "HSE06, relaxed": 1.48}}, "stablest_of_these_charges_at_the_conduction_edge,_before_any_hop": {"r²SCAN": "+1", "HSE06": "+1", "DD-PBE0": "+1", "HISS": "+1", "HSE06, relaxed": "+1"}, "those_methods_agree_on_it": true, "formation_energy_of_this_site's_bare_vacancy,_before_any_settling_elsewhere,_by_charge_eV": {"+2": {"r²SCAN": 1.19, "HSE06": 1.19, "DD-PBE0": 1.76, "HISS": 2.26, "HSE06, relaxed": 1.32}}, "energy_of_filling_it_from_½F₂,_with_electrons_at_the_conduction_edge_eV": {"from charge +2 to +1": {"r²SCAN": -3.52, "HSE06": -3.48, "DD-PBE0": -3.76, "HISS": -4.3, "HSE06, relaxed": -3.53}}, "notes": ["At charge −1, in r²SCAN, the highest filled level lies within 0.55 eV of the conduction edge, so in a larger cell the band may take its electrons.", "In r²SCAN, HSE06, DD-PBE0, HISS and relaxed HSE06 it's a shallow donor here, unless the ion can leave its site behind, and this form at −1 is at most metastable."], "note_on_the_runs": "A run of rough relaxations has up to four, with the time of all and the steps of the longest.", "run_times": ["rough r²SCAN relaxations of a search, in our DFT code, 33 runs (180 atoms): 128 to 2,973 s each on 4 vCPUs (AMD EPYC, Intel Xeon).", "relaxations with a learned potential, and not DFT (180 atoms): 8 s on one shared H100.", "r²SCAN relaxation and single point, in our DFT code, 2 runs (180 atoms): 199 to 596 s each on 8 vCPUs (AMD EPYC, Intel Xeon).", "single points in HSE06, DD-PBE0, HISS, with the search for lower states, in our DFT code (180 atoms): 835 s on 16 vCPUs (AMD EPYC).", "HSE06 relaxation and single point, in our DFT code, 2 runs (180 atoms): 467 to 1,946 s each on 16 vCPUs (AMD EPYC, Intel Xeon).", "r²SCAN force constants by finite differences, in our DFT code, 3 runs (180 atoms): 226 to 324 s each on 8 vCPUs (AMD EPYC).", "single points in HSE06, DD-PBE0, HISS, with the search for lower states, in our DFT code (180 atoms): 45 s on one H100.", "the molecule F₂ in each method, with its modes, in our DFT code (2 atoms): 136 s on 8 vCPUs (AMD EPYC).", "the molecule O₂ in each method, in our DFT code (2 atoms): 53 s on one H200.", "rough r²SCAN relaxations of a search, in our DFT code (180 atoms): 38 s on 8 vCPUs (AMD EPYC).", "r²SCAN relaxation and single point, in our DFT code (180 atoms): 15 s on one H200.", "single points in HSE06, DD-PBE0, HISS, with the search for lower states, in our DFT code (180 atoms): 36 s on one H200.", "HSE06 relaxation and single point, in our DFT code (180 atoms): 24 s on one H200.", "single points in r²SCAN, HSE06, DD-PBE0, HISS, with the search for lower states, in our DFT code (180 atoms): 147 s on one H200.", "single points in HSE06, with the search for lower states, in our DFT code (180 atoms): 46 s on one H200."]}